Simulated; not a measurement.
{"material": "amorphous Al₆₅B₃₅ oxide", "family": "silicate glasses and oxynitrides", "design": {"base": "Al", "second": "B", "second_percent": 35, "third": null, "third_percent": 0, "fourth": null, "fourth_percent": 0, "nitrogen": 0}, "nominal_atomic_percent": {"Al": 26.0, "B": 14.0, "O": 60.0}, "method": "One cell of this glass, which learned potentials quenched from the melt and DFT then relaxed. One cell's values scatter about the glass's. Springs kept the hot anions from pairing. So fast a quench leaves more disorder than a real glass has, and the composition may really crystallise or unmix. VASP then calculated the cells in r²SCAN+rVV10 at one k-point, without spin. A cell counts as relaxed if no force is over 0.15 eV/Å. A learned potential proposes how the ions follow a strain or a field, and directions in which it slides are pinned. That can leave one cell's modulus a fifth too high. The moduli are Voigt's averages, an upper bound. Neighbours are counted within 1.32 times the cation's usual distance to its three nearest anions, and their means are over the cations. The mean bond length averages each kind of bond's median. The formation energy is from the elements' crystals and molecules, whose runs had their own cutoff and k-meshes, with no correction. The electrons' responses are plain r²SCAN's. The spectrum is of independent electrons on a finer mesh, with the empty bands raised by HSE06's shift. Tauc's line is fitted where α is 30,000 to 200,000 per cm, and no gap is given where it ends well below the cells' lowest transitions. The index is at 633 nm, from ε∞ in a finite field, with that spectrum's dispersion.", "check_against_measurements": {"summary": "Against measurements on dense films and bulk glasses of oxides and oxynitrides, this method's mean error, and its root-mean-square error in a change, were: density 1% low and 5% (45 cases); Young's modulus 18% low and 21% (29 cases); index 1% high and 3% (34 cases); dielectric constant κ 3% low and 37% (76 cases); Tauc gap 13% low and 23% (31 cases, and 1 with no value). Over amorphous materials of all sorts, they were 1% high and 2% for 50 bond lengths, and 1% high and 13% for 53 coordination numbers. No formation energy or thermal conductivity was compared.", "properties": {"density": {"bar": "met", "least_change_taken_as_resolved": "12%"}, "Young's modulus": {"bar": "missed, with an error in a change of 21% (23% among films), against a bar of 11% and 64% for predicting no change", "least_change_taken_as_resolved": "26%"}, "refractive index": {"bar": "missed, with an error in a change of 4.1% among films, against a bar of 3.5% and 19% for predicting no change", "least_change_taken_as_resolved": "7%"}, "dielectric constant κ": {"bar": "missed, with an error in a change of 37% (45% among films), against a bar of 15% and 90% for predicting no change", "least_change_taken_as_resolved": "57%"}, "Tauc gap": {"bar": "missed, with an error in a change of 23%, against a bar of 9% and 39% for predicting no change", "least_change_taken_as_resolved": "26%"}, "mean bond length": {"bar": "missed, with an error in a change of 2.7% among films, against a bar of 2% and 22% for predicting no change", "least_change_taken_as_resolved": "4%"}, "mean coordination number": {"bar": "missed, with an error in a change of 13% (15% among films), against a bar of 10% and 69% for predicting no change", "least_change_taken_as_resolved": "17%"}}}, "atoms_in_the_cell": {"Al": 26, "B": 14, "O": 60}, "density_g_per_cm3": 2.783, "youngs_modulus_gpa": 127.126, "mean_coordination": 4.15, "mean_bond_length_angstrom": 1.705, "formation_energy_ev_per_atom": -2.96, "static_dielectric_constant": 6.545, "refractive_index": 1.612, "tauc_gap_ev": 6.409, "bulk_modulus_gpa": 102.534, "shear_modulus_gpa": 49.146, "electronic_dielectric_constant": 2.564, "hse06_gap_between_levels_at_gamma_ev": 5.394, "failures": [], "structure_from_the_learned_potential": {"cubic_cell_side_angstrom": 10.282, "positions_angstrom": {"Al": [[4.119, 9.3, 4.848], [1.055, 7.462, 1.222], [8.056, 3.702, 0.059], [3.907, 6.137, 0.935], [7.271, 7.13, 8.094], [6.574, 8.027, 5.595], [7.221, 0.545, 4.68], [5.563, 1.12, 10.001], [7.541, 10.265, 7.703], [6.167, 2.772, 5.875], [9.554, 0.343, 3.209], [2.604, 7.065, 6.065], [1.532, 5.119, 2.435], [4.43, 4.932, 3.685], [1.463, 0.816, 5.096], [5.47, 7.929, 2.384], [3.488, 3.438, 8.566], [1.007, 2.328, 7.883], [2.355, 2.512, 2.523], [9.163, 1.937, 6.192], [5.566, 2.257, 2.721], [3.477, 10.206, 1.683], [0.734, 8.043, 4.231], [5.712, 8.73, 9.946], [9.017, 4.678, 4.363], [0.676, 3.432, 10.186]], "B": [[0.079, 2.866, 3.72], [6.904, 0.095, 1.843], [7.678, 5.259, 6.607], [4.136, 4.713, 6.065], [5.333, 4.035, 9.92], [7.1, 4.379, 2.63], [1.091, 10.07, 1.451], [4.471, 7.676, 7.473], [10.23, 6.08, 6.455], [9.504, 4.644, 8.183], [9.208, 1.357, 9.3], [8.092, 7.639, 3.161], [8.528, 7.441, 0.548], [3.694, 1.414, 6.629]], "O": [[9.559, 4.422, 9.683], [4.931, 2.705, 9.505], [6.796, 6.376, 6.438], [9.86, 2.019, 2.763], [6.462, 9.232, 1.312], [0.196, 4.388, 3.395], [2.843, 1.947, 7.59], [6.356, 1.315, 1.381], [10.071, 9.887, 1.634], [1.487, 2.32, 4.118], [3.177, 7.407, 7.69], [1.062, 6.871, 2.922], [9.849, 7.339, 0.337], [8.179, 5.392, 7.976], [5.713, 4.009, 2.553], [1.805, 3.64, 8.887], [5.482, 7.673, 8.415], [0.793, 9.853, 4.053], [8.149, 2.035, 9.83], [6.782, 7.722, 3.752], [7.979, 3.897, 1.756], [1.956, 8.991, 1.168], [4.949, 1.795, 6.679], [3.96, 1.673, 2.482], [4.83, 7.585, 0.675], [4.573, 6.355, 2.677], [1.436, 3.567, 1.39], [9.695, 3.302, 7.533], [4.919, 3.996, 5.171], [5.944, 9.714, 5.089], [7.975, 7.266, 1.824], [4.117, 4.504, 7.371], [7.581, 8.626, 7.017], [4.2, 4.755, 10.126], [2.58, 8.324, 4.87], [9.463, 3.063, 4.879], [1.905, 0.889, 1.657], [0.223, 5.574, 7.666], [0.811, 6.949, 5.814], [0.57, 1.303, 6.523], [2.992, 4.234, 3.017], [3.43, 5.659, 5.356], [6.371, 2.023, 4.238], [8.938, 0.542, 4.936], [3.2, 0.517, 5.634], [7.348, 3.998, 6.211], [9.166, 7.975, 3.886], [6.339, 10.208, 8.983], [2.159, 6.107, 0.921], [6.562, 4.462, 9.909], [9.078, 5.731, 5.765], [7.484, 5.098, 3.692], [4.801, 7.973, 6.13], [4.314, 9.24, 3.0], [7.419, 1.402, 6.569], [9.072, 0.341, 8.435], [7.594, 7.643, 9.786], [0.254, 1.796, 9.521], [4.347, 10.211, 0.15], [7.707, 0.104, 2.918]]}}, "structure_relaxed_by_dft": {"cubic_cell_side_angstrom": 10.265, "positions_angstrom": {"Al": [[4.112, 9.301, 4.832], [1.069, 7.45, 1.196], [8.063, 3.654, 0.096], [3.918, 6.116, 0.952], [7.259, 7.106, 8.079], [6.556, 8.011, 5.586], [7.217, 0.543, 4.674], [5.521, 1.093, 9.974], [7.555, 10.233, 7.703], [6.16, 2.759, 5.875], [9.523, 0.356, 3.178], [2.596, 7.069, 6.051], [1.53, 5.121, 2.429], [4.413, 4.927, 3.698], [1.444, 0.81, 5.075], [5.463, 7.917, 2.38], [3.486, 3.476, 8.567], [1.024, 2.335, 7.853], [2.355, 2.516, 2.527], [9.15, 1.955, 6.179], [5.556, 2.25, 2.719], [3.455, 10.188, 1.679], [0.731, 8.037, 4.212], [5.73, 8.694, 9.929], [8.987, 4.694, 4.34], [0.693, 3.421, 10.168]], "B": [[0.053, 2.876, 3.698], [6.892, 0.102, 1.829], [7.656, 5.246, 6.596], [4.156, 4.723, 6.074], [5.34, 4.002, 9.909], [7.062, 4.386, 2.638], [1.071, 10.073, 1.422], [4.453, 7.666, 7.468], [10.21, 6.078, 6.446], [9.485, 4.64, 8.182], [9.246, 1.305, 9.322], [8.075, 7.605, 3.158], [8.513, 7.416, 0.545], [3.691, 1.429, 6.601]], "O": [[9.546, 4.404, 9.683], [4.901, 2.68, 9.492], [6.762, 6.356, 6.421], [9.806, 2.036, 2.739], [6.461, 9.211, 1.306], [0.175, 4.411, 3.371], [2.841, 1.996, 7.545], [6.324, 1.318, 1.367], [10.029, 9.901, 1.592], [1.457, 2.316, 4.102], [3.155, 7.396, 7.688], [1.075, 6.874, 2.902], [9.834, 7.324, 0.336], [8.162, 5.398, 7.97], [5.677, 4.002, 2.552], [1.802, 3.668, 8.866], [5.473, 7.652, 8.404], [0.778, 9.842, 4.015], [8.206, 1.989, 9.881], [6.768, 7.71, 3.748], [7.952, 3.892, 1.78], [1.946, 8.989, 1.145], [4.959, 1.772, 6.676], [3.949, 1.662, 2.494], [4.849, 7.549, 0.675], [4.566, 6.349, 2.693], [1.439, 3.561, 1.393], [9.685, 3.301, 7.523], [4.92, 3.987, 5.175], [5.935, 9.7, 5.073], [7.951, 7.223, 1.82], [4.149, 4.529, 7.384], [7.578, 8.6, 7.001], [4.212, 4.741, 10.116], [2.57, 8.332, 4.862], [9.428, 3.083, 4.863], [1.895, 0.902, 1.651], [0.22, 5.581, 7.663], [0.811, 6.929, 5.788], [0.563, 1.307, 6.506], [2.976, 4.232, 3.037], [3.444, 5.668, 5.356], [6.372, 2.025, 4.234], [8.936, 0.56, 4.914], [3.19, 0.536, 5.603], [7.335, 3.974, 6.224], [9.154, 7.944, 3.877], [6.337, 10.182, 8.97], [2.171, 6.088, 0.915], [6.581, 4.393, 9.875], [9.05, 5.725, 5.761], [7.437, 5.117, 3.701], [4.784, 7.973, 6.125], [4.298, 9.224, 2.987], [7.429, 1.386, 6.574], [9.081, 0.286, 8.461], [7.574, 7.635, 9.769], [0.313, 1.776, 9.495], [4.324, 10.168, 0.147], [7.688, 0.111, 2.912]]}}, "run_times": ["melt and quench on the learned potential PET-MAD-S 1.6 (with VASP's single points, to correct its pressure), 6 runs (100 atoms): 6,160 to 7,909 s each on 4 vCPUs (AMD EPYC).", "r²SCAN+rVV10 relaxation in VASP, 6 runs (100 atoms): 205 to 458 s each on 16 vCPUs (AMD EPYC, Intel Xeon).", "r²SCAN response to a field in VASP, 4 runs (100 atoms): 666 to 1,438 s each on 16 vCPUs (AMD EPYC).", "r²SCAN+rVV10 force constants in VASP, 4 runs (100 atoms): 356 to 914 s each on 16 vCPUs (AMD EPYC, Intel Xeon).", "r²SCAN+rVV10 elastic constants in VASP, 6 runs (100 atoms): 471 to 1,249 s each on 16 vCPUs (AMD EPYC, Intel Xeon).", "HSE06 levels in VASP, 4 runs (100 atoms): 81 to 263 s each on 16 vCPUs (AMD EPYC).", "r²SCAN optical spectrum in VASP, 4 runs (100 atoms): 308 to 485 s each on 16 vCPUs (AMD EPYC)."]}